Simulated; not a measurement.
{"series": "Responses to fields and strains: AlN with n Hf on cation sites and n C on anion sites, in a cell of 48 formula units, stress-free", "what_changes": "the number n", "about": "These values are gathered from the members' own records, and the series may have further members that aren't given here. A pair of members is compared in the methods that have both. The methods disagree on it if two put it in opposite orders, each by more than any stated margin, and it's otherwise too close to tell if one is within that margin. Signs are counted likewise. A percentage is null where the mean size is within the margin. Agreement between methods doesn't show that they're right.", "quantities": [{"quantity": "the wurtzite phase's static permittivity along c", "methods_and_checks": ["DFT, for one domain at 0 K, from structures that the learned potential PET-MAD proposed. Each functional has its own relaxations. Against measurements, the static permittivity of stress-free cells in r²SCAN+rVV10 had errors of −35 to +15% (9 values) in AlN and its alloys."], "members": [{"member": "n = 0 (Al48N48)", "r²SCAN+rVV10": 9.15, "r²SCAN": 9.17, "PBEsol": 9.79, "LDA": 9.53, "HSE06": 9.15}, {"member": "n = 1 (Al47HfCN47)", "r²SCAN+rVV10": 10.16, "r²SCAN": 10.21, "PBEsol": 10.94, "LDA": 10.65, "HSE06": 10.15}, {"member": "n = 2 (Al46Hf2C2N46)", "r²SCAN+rVV10": 11.14, "r²SCAN": 11.2, "PBEsol": 12.03, "LDA": 11.72, "HSE06": 11.11}, {"member": "n = 4 (Al44Hf4C4N44)", "r²SCAN+rVV10": 13.18, "r²SCAN": 13.31, "PBEsol": 14.23, "LDA": 13.85, "HSE06": 13.07}], "agreement": {"margin": 0.05, "all methods": {"on_each_member's_sign": {"agree": 4, "disagree": 0}, "on_each_pair's_order": {"agree": 6, "disagree": 0}}, "r²SCAN against r²SCAN+rVV10": {"on_each_member's_sign": {"agree": 4, "disagree": 0}, "on_each_pair's_order": {"agree": 6, "disagree": 0}, "mean_difference": 0.065, "mean_absolute_difference_as_percent_of_the_mean_size": 0.6, "mean_absolute_difference_in_changes_between_members_as_percent_of_their_mean_size": 2.6}, "PBEsol against r²SCAN+rVV10": {"on_each_member's_sign": {"agree": 4, "disagree": 0}, "on_each_pair's_order": {"agree": 6, "disagree": 0}, "mean_difference": 0.84, "mean_absolute_difference_as_percent_of_the_mean_size": 7.7, "mean_absolute_difference_in_changes_between_members_as_percent_of_their_mean_size": 10.3}, "LDA against r²SCAN+rVV10": {"on_each_member's_sign": {"agree": 4, "disagree": 0}, "on_each_pair's_order": {"agree": 6, "disagree": 0}, "mean_difference": 0.53, "mean_absolute_difference_as_percent_of_the_mean_size": 4.9, "mean_absolute_difference_in_changes_between_members_as_percent_of_their_mean_size": 7.3}, "HSE06 against r²SCAN+rVV10": {"on_each_member's_sign": {"agree": 4, "disagree": 0}, "on_each_pair's_order": {"agree": 6, "disagree": 0}, "mean_difference": -0.0375, "mean_absolute_difference_as_percent_of_the_mean_size": 0.3, "mean_absolute_difference_in_changes_between_members_as_percent_of_their_mean_size": 2.7}}}, {"quantity": "the wurtzite phase's e33, in C/m²", "methods_and_checks": ["DFT, for one domain at 0 K, from structures that the learned potential PET-MAD proposed. Each functional has its own relaxations. Against measurements, the constants e of stress-free cells in r²SCAN+rVV10 had errors of −13 to +24% (14 values) in AlN and its alloys."], "members": [{"member": "n = 0 (Al48N48)", "r²SCAN+rVV10": 1.51, "r²SCAN": 1.46, "PBEsol": 1.59, "LDA": 1.64, "HSE06": 1.53}, {"member": "n = 1 (Al47HfCN47)", "r²SCAN+rVV10": 1.74, "r²SCAN": 1.7, "PBEsol": 1.83, "LDA": 1.88, "HSE06": 1.75}, {"member": "n = 2 (Al46Hf2C2N46)", "r²SCAN+rVV10": 1.96, "r²SCAN": 1.92, "PBEsol": 2.06, "LDA": 2.12, "HSE06": 1.95}, {"member": "n = 4 (Al44Hf4C4N44)", "r²SCAN+rVV10": 2.17, "r²SCAN": 2.14, "PBEsol": 2.26, "LDA": 2.3, "HSE06": 2.14}], "agreement": {"margin": 0.015, "all methods": {"on_each_member's_sign": {"agree": 4, "disagree": 0}, "on_each_pair's_order": {"agree": 6, "disagree": 0}}, "r²SCAN against r²SCAN+rVV10": {"on_each_member's_sign": {"agree": 4, "disagree": 0}, "on_each_pair's_order": {"agree": 6, "disagree": 0}, "mean_difference": -0.04, "mean_absolute_difference_as_percent_of_the_mean_size": 2.2, "mean_absolute_difference_in_changes_between_members_as_percent_of_their_mean_size": 2.7}, "PBEsol against r²SCAN+rVV10": {"on_each_member's_sign": {"agree": 4, "disagree": 0}, "on_each_pair's_order": {"agree": 6, "disagree": 0}, "mean_difference": 0.09, "mean_absolute_difference_as_percent_of_the_mean_size": 4.9, "mean_absolute_difference_in_changes_between_members_as_percent_of_their_mean_size": 2.7}, "LDA against r²SCAN+rVV10": {"on_each_member's_sign": {"agree": 4, "disagree": 0}, "on_each_pair's_order": {"agree": 6, "disagree": 0}, "mean_difference": 0.14, "mean_absolute_difference_as_percent_of_the_mean_size": 7.6, "mean_absolute_difference_in_changes_between_members_as_percent_of_their_mean_size": 4.5}, "HSE06 against r²SCAN+rVV10": {"on_each_member's_sign": {"agree": 4, "disagree": 0}, "on_each_pair's_order": {"agree": 6, "disagree": 0}, "mean_difference": -0.0025, "mean_absolute_difference_as_percent_of_the_mean_size": 0.9, "mean_absolute_difference_in_changes_between_members_as_percent_of_their_mean_size": 7.7}}}, {"quantity": "the wurtzite phase's d33 with its plane clamped, in pm/V", "methods_and_checks": ["DFT, for one domain at 0 K, from structures that the learned potential PET-MAD proposed. Each functional has its own relaxations. Against measurements, the constants d of stress-free cells in r²SCAN+rVV10 had errors of −22 to +28% (9 values) in AlN and its alloys."], "members": [{"member": "n = 0 (Al48N48)", "r²SCAN+rVV10": 3.92, "r²SCAN": 3.81, "PBEsol": 4.48, "LDA": 4.43, "HSE06": 4.02}, {"member": "n = 1 (Al47HfCN47)", "r²SCAN+rVV10": 4.7, "r²SCAN": 4.61, "PBEsol": 5.4, "LDA": 5.31, "HSE06": 4.77}, {"member": "n = 2 (Al46Hf2C2N46)", "r²SCAN+rVV10": 5.53, "r²SCAN": 5.45, "PBEsol": 6.35, "LDA": 6.22, "HSE06": 5.56}, {"member": "n = 4 (Al44Hf4C4N44)", "r²SCAN+rVV10": 6.36, "r²SCAN": 6.32, "PBEsol": 7.21, "LDA": 7.0, "HSE06": 6.31}], "agreement": {"margin": 0.05, "all methods": {"on_each_member's_sign": {"agree": 4, "disagree": 0}, "on_each_pair's_order": {"agree": 6, "disagree": 0}}, "r²SCAN against r²SCAN+rVV10": {"on_each_member's_sign": {"agree": 4, "disagree": 0}, "on_each_pair's_order": {"agree": 6, "disagree": 0}, "mean_difference": -0.08, "mean_absolute_difference_as_percent_of_the_mean_size": 1.6, "mean_absolute_difference_in_changes_between_members_as_percent_of_their_mean_size": 2.7}, "PBEsol against r²SCAN+rVV10": {"on_each_member's_sign": {"agree": 4, "disagree": 0}, "on_each_pair's_order": {"agree": 6, "disagree": 0}, "mean_difference": 0.732, "mean_absolute_difference_as_percent_of_the_mean_size": 14.3, "mean_absolute_difference_in_changes_between_members_as_percent_of_their_mean_size": 12.1}, "LDA against r²SCAN+rVV10": {"on_each_member's_sign": {"agree": 4, "disagree": 0}, "on_each_pair's_order": {"agree": 6, "disagree": 0}, "mean_difference": 0.612, "mean_absolute_difference_as_percent_of_the_mean_size": 11.9, "mean_absolute_difference_in_changes_between_members_as_percent_of_their_mean_size": 7.0}, "HSE06 against r²SCAN+rVV10": {"on_each_member's_sign": {"agree": 4, "disagree": 0}, "on_each_pair's_order": {"agree": 6, "disagree": 0}, "mean_difference": 0.0375, "mean_absolute_difference_as_percent_of_the_mean_size": 1.2, "mean_absolute_difference_in_changes_between_members_as_percent_of_their_mean_size": 6.0}}}, {"quantity": "the wurtzite phase's thickness coupling kt², in %", "methods_and_checks": ["DFT, for one domain at 0 K, from structures that the learned potential PET-MAD proposed. Each functional has its own relaxations. Against measurements, the coupling of stress-free cells in r²SCAN+rVV10 had errors of −4 to +94% (7 values) in AlN and its alloys."], "members": [{"member": "n = 0 (Al48N48)", "r²SCAN+rVV10": 6.8, "r²SCAN": 6.4, "PBEsol": 7.6, "LDA": 7.9, "HSE06": 7.1}, {"member": "n = 1 (Al47HfCN47)", "r²SCAN+rVV10": 8.3, "r²SCAN": 8.0, "PBEsol": 9.3, "LDA": 9.6, "HSE06": 8.5}, {"member": "n = 2 (Al46Hf2C2N46)", "r²SCAN+rVV10": 9.9, "r²SCAN": 9.6, "PBEsol": 11.0, "LDA": 11.3, "HSE06": 9.9}, {"member": "n = 4 (Al44Hf4C4N44)", "r²SCAN+rVV10": 10.6, "r²SCAN": 10.3, "PBEsol": 11.4, "LDA": 11.6, "HSE06": 10.4}], "agreement": {"margin": 0.15, "all methods": {"on_each_member's_sign": {"agree": 4, "disagree": 0}, "on_each_pair's_order": {"agree": 6, "disagree": 0}}, "r²SCAN against r²SCAN+rVV10": {"on_each_member's_sign": {"agree": 4, "disagree": 0}, "on_each_pair's_order": {"agree": 6, "disagree": 0}, "mean_difference": -0.325, "mean_absolute_difference_as_percent_of_the_mean_size": 3.7, "mean_absolute_difference_in_changes_between_members_as_percent_of_their_mean_size": 2.3}, "PBEsol against r²SCAN+rVV10": {"on_each_member's_sign": {"agree": 4, "disagree": 0}, "on_each_pair's_order": {"agree": 6, "disagree": 0}, "mean_difference": 0.925, "mean_absolute_difference_as_percent_of_the_mean_size": 10.4, "mean_absolute_difference_in_changes_between_members_as_percent_of_their_mean_size": 8.5}, "LDA against r²SCAN+rVV10": {"on_each_member's_sign": {"agree": 4, "disagree": 0}, "on_each_pair's_order": {"agree": 6, "disagree": 0}, "mean_difference": 1.2, "mean_absolute_difference_as_percent_of_the_mean_size": 13.5, "mean_absolute_difference_in_changes_between_members_as_percent_of_their_mean_size": 10.8}, "HSE06 against r²SCAN+rVV10": {"on_each_member's_sign": {"agree": 4, "disagree": 0}, "on_each_pair's_order": {"agree": 6, "disagree": 0}, "mean_difference": 0.075, "mean_absolute_difference_as_percent_of_the_mean_size": 2.0, "mean_absolute_difference_in_changes_between_members_as_percent_of_their_mean_size": 13.1}}}, {"quantity": "the wurtzite phase's C33, in GPa", "methods_and_checks": ["DFT, for one domain at 0 K, from structures that the learned potential PET-MAD proposed. Each functional has its own relaxations. Against measurements, the stiffness of stress-free cells in r²SCAN+rVV10 had errors of −16 to +14% (19 values) in AlN and its alloys."], "members": [{"member": "n = 0 (Al48N48)", "r²SCAN+rVV10": 384.0, "r²SCAN": 384.0, "PBEsol": 354.0, "LDA": 371.0, "HSE06": 381.0}, {"member": "n = 1 (Al47HfCN47)", "r²SCAN+rVV10": 369.0, "r²SCAN": 368.0, "PBEsol": 339.0, "LDA": 355.0, "HSE06": 366.0}, {"member": "n = 2 (Al46Hf2C2N46)", "r²SCAN+rVV10": 354.0, "r²SCAN": 353.0, "PBEsol": 324.0, "LDA": 340.0, "HSE06": 351.0}, {"member": "n = 4 (Al44Hf4C4N44)", "r²SCAN+rVV10": 340.0, "r²SCAN": 339.0, "PBEsol": 313.0, "LDA": 329.0, "HSE06": 339.0}], "agreement": {"margin": 1.5, "all methods": {"on_each_member's_sign": {"agree": 4, "disagree": 0}, "on_each_pair's_order": {"agree": 6, "disagree": 0}}, "r²SCAN against r²SCAN+rVV10": {"on_each_member's_sign": {"agree": 4, "disagree": 0}, "on_each_pair's_order": {"agree": 6, "disagree": 0}, "mean_difference": -0.75, "mean_absolute_difference_as_percent_of_the_mean_size": 0.2, "mean_absolute_difference_in_changes_between_members_as_percent_of_their_mean_size": 2.0}, "PBEsol against r²SCAN+rVV10": {"on_each_member's_sign": {"agree": 4, "disagree": 0}, "on_each_pair's_order": {"agree": 6, "disagree": 0}, "mean_difference": -29.2, "mean_absolute_difference_as_percent_of_the_mean_size": 8.1, "mean_absolute_difference_in_changes_between_members_as_percent_of_their_mean_size": 6.1}, "LDA against r²SCAN+rVV10": {"on_each_member's_sign": {"agree": 4, "disagree": 0}, "on_each_pair's_order": {"agree": 6, "disagree": 0}, "mean_difference": -13.0, "mean_absolute_difference_as_percent_of_the_mean_size": 3.6, "mean_absolute_difference_in_changes_between_members_as_percent_of_their_mean_size": 6.8}, "HSE06 against r²SCAN+rVV10": {"on_each_member's_sign": {"agree": 4, "disagree": 0}, "on_each_pair's_order": {"agree": 6, "disagree": 0}, "mean_difference": -2.5, "mean_absolute_difference_as_percent_of_the_mean_size": 0.7, "mean_absolute_difference_in_changes_between_members_as_percent_of_their_mean_size": 4.1}}}]}